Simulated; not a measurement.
{"formula": "SrAgZn2F8", "space_group": "I-4", "property": "electric field gradients and quadrupole couplings", "method": {"name": "r²SCAN", "program": "dft", "known_error": "In our tests on 74 crystals, none a known magnet or with a U, 83 quadrupole couplings lay typically 10% from the measured ones, but small ones can be far off, and in four salts with nearly degenerate d orbitals Fe's Mössbauer splittings were mostly 1.6 to 3 times too large."}, "notes": ["The gradients are for atoms at rest. Vzz is the tensor's principal value of largest size. A coupling is the size of eQVzz/h, for the isotope's tabulated quadrupole moment Q (Stone, IAEA, INDC(NDS)-0833, 2021). A site's number counts its element's sites in the structure's order.", "The gradients are those of the magnetic state, whose order, uneven filling of the orbitals or slight distortion can give a site a gradient or an asymmetry that the structure's symmetry forbids. Where it makes a site's atoms differ, the largest is given. An NQR line leaves out the hyperfine field of that order, which would split it.", "The remaining notes are on the crystal's structure and ground state.", "r²SCAN can choose the wrong magnetic order, or give one to a crystal that really has none."], "caution": "The crystal's structure or ground state is in some doubt; see the notes after the results.", "structure": {"cell": {"a": 5.318, "c": 11.334}, "sites": [["Ag", "2a", 0, 0, 0], ["Sr", "2c", 0, 0.5, 0.25], ["Zn", "2b", 0, 0, 0.5], ["Zn", "2d", 0, 0.5, 0.75], ["F", "8g", 0.1917, 0.2663, 0.8404], ["F", "8g", 0.1932, 0.7367, 0.4229]], "relaxed_in": "r²SCAN", "starting_structure": "a calculated one from the Alexandria database"}, "values": {"sites": {"Ag": {"Vzz_1e21_V_per_m2": -30.4, "asymmetry": 0.0}, "Sr": {"Vzz_1e21_V_per_m2": -0.44, "asymmetry": 0.0, "isotope": "87Sr", "quadrupole_coupling_size_MHz": 3.24, "highest_NQR_line_MHz": 0.539}, "Zn1": {"Vzz_1e21_V_per_m2": 6.06, "asymmetry": 0.0, "Vzz_axis": "along c", "isotope": "67Zn", "quadrupole_coupling_size_MHz": 17.9, "highest_NQR_line_MHz": 5.37}, "Zn2": {"Vzz_1e21_V_per_m2": 1.6, "asymmetry": 0.0, "Vzz_axis": "along c", "isotope": "67Zn", "quadrupole_coupling_size_MHz": 4.72, "highest_NQR_line_MHz": 1.42}, "F1": {"Vzz_1e21_V_per_m2": 6.66, "asymmetry": 0.28}, "F2": {"Vzz_1e21_V_per_m2": 9.21, "asymmetry": 0.68}}}, "ground_state": {"method": "r²SCAN", "program": "dft", "energy_above_hull_meV_per_atom": 92, "magnetic_order": "ferromagnetic", "kind_of_order_is_decided_in_this_method": false}, "notes_on_the_results": {"notes": ["The remaining notes are on the crystal's structure and ground state.", "The magnetic order is undecided, since the lowest states are too close to rank with confidence.", "The gap depends on the order: in r²SCAN and on the same k-points, another state, with opposed spins and no net moment, has a gap that is 0.08 eV wider.", "Without a U, the gap in r²SCAN of a compound with moments on an open d shell can be several times too narrow."]}, "run_times": {"this_property": ["r²SCAN single point with electric field gradients (12 atoms, 256 k-points, spin-polarised): 66 s on 4 vCPUs (AMD EPYC)."]}}